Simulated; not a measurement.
{"material": "amorphous Ti₆₀Zr₂₈Mg₁₂ oxide", "family": "amorphous high-κ oxides", "design": {"base": "Ti", "second": "Mg", "second_percent": 12, "third": "Zr", "third_percent": 28, "fourth": null, "fourth_percent": 0, "nitrogen": 0}, "nominal_atomic_percent": {"Mg": 4.17, "O": 65.28, "Ti": 20.83, "Zr": 9.72}, "method": "One cell of this glass, which learned potentials quenched from the melt and DFT then relaxed. One cell's values scatter about the glass's. Springs kept the hot anions from pairing. So fast a quench leaves more disorder than a real glass has, and the composition may really crystallise or unmix. VASP then calculated the cells in r²SCAN+rVV10 at one k-point, without spin. A cell counts as relaxed if no force is over 0.15 eV/Å. A learned potential proposes how the ions follow a strain or a field, and directions in which it slides are pinned. That can leave one cell's modulus a fifth too high. The moduli are Voigt's averages, an upper bound. Neighbours are counted within 1.32 times the cation's usual distance to its three nearest anions, and their means are over the cations. The mean bond length averages each kind of bond's median. The formation energy is from the elements' crystals and molecules, whose runs had their own cutoff and k-meshes, with no correction. The electrons' responses are plain r²SCAN's. The spectrum is of independent electrons on a finer mesh, with the empty bands raised by HSE06's shift. Tauc's line is fitted where α is 30,000 to 200,000 per cm, and no gap is given where it ends well below the cells' lowest transitions. The index is at 633 nm, from ε∞ in a finite field, with that spectrum's dispersion.", "check_against_measurements": {"summary": "Against measurements on dense films and bulk glasses of oxides and oxynitrides, this method's mean error, and its root-mean-square error in a change, were: density 1% low and 5% (45 cases); Young's modulus 18% low and 21% (29 cases); index 1% high and 3% (34 cases); dielectric constant κ 3% low and 37% (76 cases); Tauc gap 13% low and 23% (31 cases, and 1 with no value). Over amorphous materials of all sorts, they were 1% high and 2% for 50 bond lengths, and 1% high and 13% for 53 coordination numbers. No formation energy or thermal conductivity was compared.", "properties": {"density": {"bar": "met", "least_change_taken_as_resolved": "12%"}, "Young's modulus": {"bar": "missed, with an error in a change of 21% (23% among films), against a bar of 11% and 64% for predicting no change", "least_change_taken_as_resolved": "26%"}, "refractive index": {"bar": "missed, with an error in a change of 4.1% among films, against a bar of 3.5% and 19% for predicting no change", "least_change_taken_as_resolved": "7%"}, "dielectric constant κ": {"bar": "missed, with an error in a change of 37% (45% among films), against a bar of 15% and 90% for predicting no change", "least_change_taken_as_resolved": "57%"}, "Tauc gap": {"bar": "missed, with an error in a change of 23%, against a bar of 9% and 39% for predicting no change", "least_change_taken_as_resolved": "26%"}, "mean bond length": {"bar": "missed, with an error in a change of 2.7% among films, against a bar of 2% and 22% for predicting no change", "least_change_taken_as_resolved": "4%"}, "mean coordination number": {"bar": "missed, with an error in a change of 13% (15% among films), against a bar of 10% and 69% for predicting no change", "least_change_taken_as_resolved": "17%"}}}, "atoms_in_the_cell": {"Mg": 4, "O": 66, "Ti": 21, "Zr": 10}, "density_g_per_cm3": 4.445, "youngs_modulus_gpa": 133.668, "mean_coordination": 6.029, "mean_bond_length_angstrom": 2.021, "formation_energy_ev_per_atom": -3.377, "static_dielectric_constant": 23.993, "refractive_index": 2.306, "tauc_gap_ev": 4.032, "bulk_modulus_gpa": 113.366, "shear_modulus_gpa": 51.273, "electronic_dielectric_constant": 5.045, "hse06_gap_between_levels_at_gamma_ev": 4.191, "failures": [], "structure_from_the_learned_potential": {"cubic_cell_side_angstrom": 10.463, "positions_angstrom": {"Mg": [[3.133, 0.27, 9.124], [7.905, 1.273, 5.281], [0.143, 8.088, 10.07], [9.321, 3.52, 6.806]], "O": [[1.188, 7.776, 8.237], [0.682, 1.208, 2.597], [9.894, 0.875, 4.84], [1.552, 4.495, 9.204], [5.164, 0.559, 3.07], [8.738, 6.423, 5.718], [8.577, 8.81, 3.783], [5.817, 5.686, 2.22], [6.456, 7.885, 0.406], [4.308, 9.395, 10.456], [1.665, 9.496, 0.193], [3.609, 5.421, 3.505], [5.875, 1.598, 5.802], [9.466, 9.626, 9.313], [5.627, 8.043, 7.114], [5.866, 8.437, 3.048], [4.206, 10.238, 5.145], [2.869, 6.001, 6.576], [1.232, 0.7, 8.307], [0.833, 6.177, 3.158], [5.543, 2.936, 3.466], [8.074, 1.095, 3.168], [7.752, 3.251, 2.058], [8.224, 1.31, 10.289], [9.933, 8.942, 6.6], [3.078, 2.53, 3.237], [2.985, 1.597, 0.226], [1.412, 6.836, 0.57], [3.581, 2.858, 5.815], [6.093, 6.431, 8.846], [5.761, 4.682, 7.169], [0.448, 1.634, 0.187], [8.157, 4.901, 7.962], [0.133, 5.052, 7.23], [8.922, 7.654, 1.011], [5.653, 2.25, 0.755], [0.719, 6.951, 5.558], [10.067, 3.449, 3.149], [8.455, 5.88, 3.028], [6.565, 2.847, 8.825], [3.804, 9.264, 7.972], [10.103, 4.385, 0.645], [2.274, 4.147, 1.43], [3.331, 7.723, 4.384], [6.453, 10.451, 1.121], [0.701, 9.027, 3.741], [7.592, 5.181, 0.184], [8.209, 7.672, 7.752], [4.961, 1.017, 8.349], [5.977, 6.386, 4.897], [3.345, 3.113, 8.3], [3.646, 7.184, 9.263], [2.05, 0.778, 4.886], [7.306, 9.958, 6.156], [2.05, 9.112, 6.179], [4.367, 4.317, 0.092], [9.689, 2.966, 8.701], [3.887, 7.644, 1.768], [9.838, 6.509, 9.129], [0.721, 2.57, 6.308], [1.651, 4.397, 4.923], [3.003, 10.036, 2.474], [8.204, 3.337, 5.195], [9.166, 0.877, 7.34], [6.785, 9.773, 8.954], [9.42, 10.29, 1.536]], "Ti": [[4.936, 9.454, 1.9], [5.337, 8.098, 9.11], [6.459, 1.629, 2.354], [0.942, 5.355, 1.516], [10.131, 4.74, 9.235], [4.233, 1.667, 4.454], [4.995, 6.862, 3.509], [6.328, 1.295, 9.825], [10.007, 1.178, 9.06], [8.41, 9.498, 7.545], [6.775, 4.722, 9.063], [8.37, 4.08, 3.543], [2.702, 7.781, 7.407], [1.874, 0.546, 1.262], [2.899, 3.47, 10.091], [9.975, 6.96, 7.222], [2.174, 6.123, 4.696], [9.664, 10.15, 3.378], [2.943, 7.975, 0.337], [2.529, 9.396, 4.336], [7.427, 6.503, 1.332]], "Zr": [[1.996, 4.094, 7.024], [1.177, 2.502, 4.238], [0.654, 0.226, 6.414], [9.453, 2.059, 1.525], [5.355, 10.083, 6.746], [5.102, 2.843, 7.206], [8.015, 9.373, 0.312], [9.72, 7.224, 4.114], [4.353, 4.105, 2.227], [6.826, 6.415, 6.701]]}}, "structure_relaxed_by_dft": {"cubic_cell_side_angstrom": 10.468, "positions_angstrom": {"Mg": [[3.135, 0.262, 9.144], [7.904, 1.271, 5.277], [0.155, 8.093, 10.064], [9.331, 3.515, 6.811]], "O": [[1.187, 7.781, 8.235], [0.682, 1.218, 2.599], [9.89, 0.872, 4.843], [1.531, 4.485, 9.209], [5.147, 0.571, 3.053], [8.737, 6.416, 5.72], [8.581, 8.816, 3.785], [5.828, 5.684, 2.217], [6.467, 7.887, 0.395], [4.316, 9.408, 10.464], [1.673, 9.496, 0.182], [3.612, 5.426, 3.498], [5.879, 1.592, 5.812], [9.471, 9.633, 9.32], [5.625, 8.049, 7.128], [5.88, 8.44, 3.026], [4.205, 10.243, 5.149], [2.867, 6.013, 6.582], [1.233, 0.678, 8.31], [0.844, 6.185, 3.159], [5.55, 2.935, 3.482], [8.083, 1.102, 3.159], [7.752, 3.257, 2.047], [8.215, 1.31, 10.296], [9.942, 8.942, 6.603], [3.08, 2.538, 3.247], [2.975, 1.6, 0.23], [1.42, 6.834, 0.564], [3.582, 2.836, 5.83], [6.106, 6.434, 8.854], [5.777, 4.683, 7.17], [0.442, 1.621, 0.184], [8.177, 4.903, 7.97], [0.128, 5.054, 7.236], [8.931, 7.666, 1.025], [5.653, 2.265, 0.765], [0.714, 6.943, 5.557], [10.065, 3.453, 3.166], [8.472, 5.872, 3.023], [6.571, 2.855, 8.833], [3.8, 9.289, 7.97], [10.113, 4.373, 0.653], [2.27, 4.146, 1.44], [3.336, 7.722, 4.376], [6.457, 10.459, 1.122], [0.7, 9.028, 3.749], [7.626, 5.212, 0.164], [8.209, 7.675, 7.748], [4.956, 1.027, 8.37], [5.967, 6.409, 4.893], [3.353, 3.136, 8.308], [3.652, 7.204, 9.263], [2.043, 0.773, 4.878], [7.314, 9.965, 6.162], [2.054, 9.111, 6.176], [4.352, 4.327, 0.097], [9.693, 2.961, 8.708], [3.897, 7.638, 1.763], [9.848, 6.516, 9.136], [0.724, 2.567, 6.32], [1.671, 4.397, 4.932], [2.989, 10.031, 2.475], [8.209, 3.328, 5.206], [9.177, 0.869, 7.347], [6.773, 9.769, 8.951], [9.438, 10.297, 1.529]], "Ti": [[4.93, 9.468, 1.901], [5.36, 8.108, 9.115], [6.462, 1.634, 2.353], [0.943, 5.36, 1.518], [10.095, 4.737, 9.248], [4.24, 1.67, 4.461], [4.989, 6.868, 3.496], [6.335, 1.308, 9.839], [10.021, 1.166, 9.059], [8.42, 9.497, 7.542], [6.786, 4.73, 9.066], [8.362, 4.077, 3.548], [2.712, 7.788, 7.417], [1.858, 0.549, 1.262], [2.878, 3.478, 10.092], [9.977, 6.949, 7.225], [2.178, 6.128, 4.692], [9.671, 10.155, 3.374], [2.945, 7.978, 0.338], [2.534, 9.397, 4.341], [7.429, 6.511, 1.341]], "Zr": [[1.992, 4.102, 7.031], [1.176, 2.513, 4.247], [0.66, 0.22, 6.406], [9.463, 2.071, 1.535], [5.359, 10.094, 6.756], [5.103, 2.843, 7.219], [8.019, 9.379, 0.316], [9.721, 7.228, 4.116], [4.354, 4.092, 2.221], [6.826, 6.415, 6.698]]}}, "run_times": ["melt and quench on the learned potential PET-MAD-S 1.6, 6 runs (100 to 101 atoms): 7,414 to 9,307 s each on 4 vCPUs (AMD EPYC).", "r²SCAN+rVV10 relaxation in VASP, 6 runs (100 to 101 atoms): 390 to 3,364 s each on 16 vCPUs (AMD EPYC, Intel Xeon).", "r²SCAN response to a field in VASP, 4 runs (100 to 101 atoms): 2,305 to 2,585 s each on 16 vCPUs (AMD EPYC).", "r²SCAN+rVV10 force constants in VASP, 4 runs (100 to 101 atoms): 858 to 982 s each on 16 vCPUs (AMD EPYC).", "r²SCAN+rVV10 elastic constants in VASP, 6 runs (100 to 101 atoms): 927 to 2,289 s each on 16 vCPUs (AMD EPYC, Intel Xeon).", "HSE06 levels in VASP, 4 runs (100 to 101 atoms): 302 to 432 s each on 16 vCPUs (AMD EPYC).", "r²SCAN optical spectrum in VASP, 4 runs (100 to 101 atoms): 631 to 1,123 s each on 16 vCPUs (AMD EPYC, Intel Xeon)."]}